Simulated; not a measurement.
{"formula": "Cs2CaMgAs2", "space_group": "P-4m2", "property": "band gap under pressure", "method": {"name": "r²SCAN+rVV10, from cells of slightly less and more volume with the shape and atoms relaxed, at 0 K", "program": "dft", "known_error": "In our tests of r²SCAN on nine mostly stiff crystals without moments, the gap's dE/d ln V was on average 1.0 eV from the measured one and its dE/dP 7 meV per GPa, though a soft crystal's error per GPa can be many times that."}, "notes": ["The remaining notes are on the crystal's structure and ground state.", "The gap in r²SCAN+rVV10 is typically 20 to 30% too narrow, by our tests."], "caution": "Some of these results are doubtful; see the notes after them.", "values": {"gap_slope_with_pressure_meV_per_GPa": null, "gap_slope_with_log_volume_eV": null, "least_direct_gap_slope_with_log_volume_eV": null, "hydrostatic_bulk_modulus_GPa": 25.1}, "structure": {"cell": {"a": 4.871, "c": 8.375}, "sites": [["Cs", "2g", 0, 0.5, 0.3673], ["Ca", "1a", 0, 0, 0], ["Mg", "1b", 0.5, 0.5, 0], ["As", "2g", 0, 0.5, 0.822]], "relaxed_in": "r²SCAN+rVV10", "starting_structure": "a calculated one from the Open Quantum Materials Database"}, "ground_state": {"method": "r²SCAN+rVV10", "program": "dft", "energy_above_hull_meV_per_atom": 15, "band_gap_eV": 1.67, "magnetic_order": "none"}, "notes_on_the_results": {"notes": ["With 2% less and more volume (steps of 0.02 in ln V), and the shape and atoms relaxed, the pressure changes by +0.53 and −0.47 GPa, which is a bulk modulus of 25.1 GPa. Each 1% of volume changes a by 0.27% and c by 0.46%.", "The r²SCAN+rVV10 gap changes by +26 meV when squeezed and by −40 meV when stretched. Those make no single slope. The squeezed side alone gives a dE/d ln V of −1.31 eV and the stretched side −2.00, and neither counts as a result.", "The least direct gap changes by +35 meV when squeezed and by −47 meV when stretched. Those make no single slope. The squeezed side alone gives a dE/d ln V of −1.75 eV and the stretched side −2.35, and neither counts as a result."]}, "run_times": {"this_property": ["r²SCAN+rVV10 relaxation in a fixed cell, 7 runs (6 atoms, 192 k-points): from 7 s (1 step) to 20 s (4 steps) on 4 vCPUs (AMD EPYC), summing to 88 s.", "r²SCAN+rVV10 single point with band energies, 3 runs (6 atoms, 75 k-points, bands at 36 k-points): 6 s each on 4 vCPUs (AMD EPYC), summing to 18 s.", "Together these used 7.1 vCPU-minutes."]}}